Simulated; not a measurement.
{"material": "amorphous SiO₂/largely crystalline HfO₂ with an oxide layer of 50% Mo and 50% Pm", "family": "dipole layers between amorphous silica and largely crystalline hafnia", "design": {"dopant": "Mo", "codopant": "Pm", "share": 50}, "added_cations_1e14_per_cm2": {"Mo": 3.63, "Pm": 3.63}, "method": "Learned potentials made this structure. NEP89 quenched the two films, and PET-MAD relaxed them, and then, with every mass set to 25 u, melted the middle of the stack at 5000 K, held it at 3200 K for 4.5 ps, cooled it to 1400 K in 9 ps and then to 100 K, and relaxed it. r²SCAN in our DFT code at 500 eV (PAW, Γ point, dipole correction) then relaxed it for up to 12 steps, towards 0.12 eV/Å. Atoms tagged 0 stayed where the potentials put them, and those tagged 2 moved as one body. The undoped stacks' and crystalline oxides' values were calculated beforehand in our DFT code, with the same PAW files. A threshold shift is the vacuum step of a blank, which is the same stack with a layer of HfO₂, less this stack's. The learned potential is poor for open 4f shells, so it melted La in place of Pm, and only the DFT relaxation tells the two apart. There Pm is trivalent, with its 4f electrons held in the core, so their levels are left out of the gap.", "check_against_measurements": "This method missed its check: for six elements, differences between mean shifts were 0.32 V off, where 0.25 was allowed and predicting no change gives 0.44. That supports a large change's direction, and not its size. The other quantities are unchecked. No measured shift was compared for Mo. No measured shift was compared for Pm.", "limits": "There is no silicon channel, gate metal or fixed charge, and the layer was put at the interface by hand. The potentials have no explicit long-range electrostatics. PET-MAD's energies favour large dipoles more than r²SCAN's do, so it probably exaggerates differences between layers. The slab's free faces can set its gap. The melt's height is fixed by an assumed volume for each oxide, which the added thickness mostly repeats.", "note": "This is one small glass. Its step scatters from glass to glass by 0.6 to 1.2 V, depending on the layer, so only the mean of many is a prediction. A state's shares are as our DFT code divides it among the atoms, and another division would give other shares.", "caution": "Some of these results are doubtful; see the notes after them.", "zero_of_the_shifts": "The blank only adds HfO₂ to HfO₂, which should shift nothing, yet its vacuum step lies 0.26 ± 0.05 V from that of the stack with no layer, for an unknown cause. So the zero of these shifts is unsure by about that much, and those from the blank were mostly more negative than the measured ones.", "threshold_shift_of_all_cells_V": {"mean": -0.366, "standard_error": 0.074, "cells": 124, "mean_from_the_stack_with_no_layer": -0.095}, "r2SCAN": {"vacuum_step_hafnia_less_silica_eV": -1.74, "slab_gap_eV": 1.85, "highest_filled_state_shares": {"O": 0.95, "Si": 0.01, "Hf": 0.03, "Mo": 0.0, "Pm": 0.01}, "lowest_empty_state_shares": {"O": 0.4, "Si": 0.0, "Hf": 0.03, "Mo": 0.56, "Pm": 0.0}, "threshold_shift_V": -0.259, "largest_force_left_eV_per_angstrom": 0.077, "dopants": {"Mo": {"effective_coordination_number": 4.01, "oxygen_bond_angstrom": 1.794, "share_of_its_oxygens_on_Si": 0.22, "share_of_its_oxygens_on_Hf": 0.67}, "Pm": {"effective_coordination_number": 5.33, "oxygen_bond_angstrom": 2.344, "share_of_its_oxygens_on_Si": 0.35, "share_of_its_oxygens_on_Hf": 0.61}}, "Si_O_Si_bridges": 42, "oxygens_on_one_Si": 12, "O_O_bonds": 0}, "HSE06_on_that_structure": {"vacuum_step_hafnia_less_silica_eV": -1.81, "slab_gap_eV": 2.851}, "structure_from_the_learned_potentials": {"cell_angstrom": [10.5, 10.5, 30.0], "elements": "O O O O Si O O Si O O O Si O O Si O O Si O O O O O O O O O O Si O Si O Si O O Si O Si O O O O Si O Si O O Si O O Si Si Si O O Si O O O O O Si Si O Si Si O Si Si Si O O O O O O O O O O O Hf Hf O Hf Hf O O O O O O O O O O O O O Hf O Hf O Hf O O O Hf O O O O Hf O O O O O Hf O Hf O Hf Hf Hf Hf Hf Hf Hf Hf O O O Hf Hf O O Hf O O O Hf O Hf Mo Pm O O O O O Pm O O O O Pm O O Pm Mo O O O O O O Mo Mo O", "tags": "10111101010011110011001101001001100010001001010101010111000000010100100111211111222121211122212122222212121112221111221211211111212212222222111211111111111111111111111111", "positions_angstrom": [[1.003, 1.887, 9.898], [8.316, 8.392, 5.384], [4.376, 4.414, 12.253], [1.97, 0.603, 12.024], [0.908, 1.742, 11.561], [8.439, 5.454, 12.538], [6.318, 6.711, 5.205], [4.717, 4.632, 13.843], [1.421, 1.264, 5.459], [9.009, 2.349, 16.868], [6.534, 1.057, 5.884], [5.37, 5.598, 5.897], [7.748, 2.884, 12.641], [4.268, 4.998, 9.511], [7.251, 9.131, 11.033], [2.021, 2.072, 15.458], [9.181, 1.003, 5.525], [1.27, 0.757, 8.756], [5.864, 9.494, 10.291], [9.935, 1.038, 11.852], [0.269, 9.429, 5.66], [5.67, 9.144, 5.692], [7.284, 7.632, 11.648], [3.384, 7.45, 9.093], [2.613, 5.385, 7.5], [6.548, 5.174, 10.815], [7.86, 4.992, 8.061], [8.038, 2.604, 7.242], [4.926, 5.281, 10.973], [3.978, 0.631, 5.66], [2.709, 4.539, 6.116], [8.934, 6.213, 10.044], [2.571, 10.173, 10.858], [3.137, 3.019, 6.413], [5.168, 0.045, 7.957], [8.206, 8.943, 8.284], [1.468, 9.915, 9.657], [0.126, 0.5, 6.043], [1.202, 4.577, 5.524], [2.591, 0.856, 7.829], [1.069, 3.119, 12.282], [9.595, 8.329, 7.705], [6.825, 8.054, 5.966], [3.786, 0.491, 10.207], [2.78, 1.459, 6.328], [6.105, 1.635, 9.79], [8.992, 4.563, 5.722], [7.78, 6.161, 11.212], [10.44, 6.802, 5.731], [8.158, 5.021, 17.168], [10.389, 5.257, 6.204], [3.158, 7.36, 10.734], [3.793, 6.082, 8.341], [4.184, 6.126, 14.409], [9.487, 3.774, 9.939], [7.763, 4.223, 13.482], [3.939, 5.173, 5.228], [8.042, 10.459, 7.718], [7.034, 8.044, 7.595], [0.086, 0.824, 7.655], [4.993, 6.322, 7.297], [9.786, 8.22, 6.09], [7.77, 4.099, 6.712], [8.37, 9.073, 9.849], [9.235, 4.966, 8.931], [5.241, 0.332, 9.55], [6.305, 4.276, 6.053], [5.329, 0.082, 6.334], [3.478, 2.509, 15.934], [7.97, 1.132, 6.607], [10.423, 5.112, 7.839], [7.709, 10.326, 11.992], [3.38, 3.388, 17.301], [1.99, 7.403, 20.901], [5.693, 7.0, 24.741], [1.895, 9.092, 18.785], [4.485, 3.282, 21.138], [9.429, 3.32, 21.176], [5.697, 6.884, 16.717], [4.743, 7.129, 21.114], [8.456, 1.749, 22.978], [1.736, 8.746, 24.367], [4.322, 10.497, 23.268], [7.691, 0.074, 14.529], [9.57, 3.499, 23.268], [4.837, 5.237, 20.529], [5.734, 5.244, 22.785], [4.278, 1.037, 16.252], [3.249, 8.184, 16.468], [6.634, 4.986, 19.898], [8.135, 6.995, 24.793], [2.883, 10.497, 24.791], [3.207, 5.247, 22.979], [0.554, 5.788, 14.261], [0.442, 6.999, 24.739], [0.633, 3.946, 16.714], [5.693, 3.496, 24.742], [0.486, 8.745, 22.782], [2.884, 3.496, 24.795], [1.735, 5.246, 24.367], [8.135, 10.496, 24.791], [6.988, 8.746, 24.368], [8.806, 1.469, 19.358], [1.736, 1.744, 24.367], [9.955, 6.941, 21.134], [0.484, 5.247, 22.781], [9.683, 10.397, 21.157], [1.241, 5.645, 20.84], [10.082, 7.11, 16.771], [3.206, 1.748, 22.978], [8.458, 8.746, 22.978], [8.455, 5.248, 22.977], [10.076, 5.331, 15.803], [1.716, 3.11, 20.517], [4.311, 0.01, 21.193], [6.687, 2.894, 18.256], [8.134, 3.498, 24.794], [5.734, 1.739, 22.785], [0.406, 1.552, 16.453], [0.483, 1.738, 22.783], [8.204, 10.098, 18.944], [6.923, 10.337, 17.431], [6.986, 1.745, 24.369], [6.188, 0.382, 15.778], [5.615, 8.982, 20.546], [1.76, 3.838, 18.411], [3.142, 1.606, 20.745], [10.493, 1.75, 20.442], [4.321, 3.498, 23.271], [0.361, 8.826, 17.319], [2.884, 6.996, 24.792], [5.734, 8.744, 22.785], [9.856, 9.112, 13.547], [9.572, 10.498, 23.266], [6.987, 5.246, 24.369], [3.206, 8.747, 22.978], [0.443, 3.499, 24.737], [4.322, 6.999, 23.268], [5.694, 10.498, 24.741], [0.443, 10.497, 24.739], [1.615, 0.327, 20.768], [0.692, 8.9, 20.703], [9.87, 8.674, 19.089], [9.572, 6.997, 23.266], [3.206, 10.02, 17.855], [8.121, 2.041, 10.557], [1.937, 6.402, 11.006], [8.669, 4.197, 14.822], [0.359, 5.245, 19.132], [5.399, 9.037, 14.983], [4.551, 9.152, 18.653], [7.135, 2.478, 20.662], [9.685, 10.336, 17.132], [4.154, 3.429, 14.748], [6.769, 0.153, 20.305], [6.317, 4.802, 13.956], [0.456, 5.222, 12.099], [7.228, 8.255, 19.588], [0.81, 1.994, 18.454], [8.566, 6.332, 19.254], [4.632, 7.53, 15.579], [3.34, 1.017, 18.789], [1.74, 10.27, 16.615], [4.569, 6.809, 11.344], [3.022, 5.147, 19.611], [3.005, 8.778, 11.472], [6.571, 2.433, 15.587], [9.146, 0.135, 13.445], [7.58, 3.308, 16.824], [10.108, 1.145, 14.563]]}, "structure_after_r2SCAN": {"cell_angstrom": [10.5, 10.5, 30.0], "elements": "O O O O Si O O Si O O O Si O O Si O O Si O O O O O O O O O O Si O Si O Si O O Si O Si O O O O Si O Si O O Si O O Si Si Si O O Si O O O O O Si Si O Si Si O Si Si Si O O O O O O O O O O O Hf Hf O Hf Hf O O O O O O O O O O O O O Hf O Hf O Hf O O O Hf O O O O Hf O O O O O Hf O Hf O Hf Hf Hf Hf Hf Hf Hf Hf O O O Hf Hf O O Hf O O O Hf O Hf Mo Pm O O O O O Pm O O O O Pm O O Pm Mo O O O O O O Mo Mo O", "tags": "10111101010011110011001101001001100010001001010101010111000000010100100111211111222121211122212122222212121112221111221211211111212212222222111211111111111111111111111111", "positions_angstrom": [[1.012, 1.891, 9.89], [8.316, 8.392, 5.384], [4.539, 4.239, 12.149], [1.949, 0.573, 12.008], [0.888, 1.709, 11.544], [8.468, 5.396, 12.501], [6.318, 6.711, 5.205], [4.854, 4.342, 13.738], [1.421, 1.264, 5.459], [9.349, 2.108, 16.691], [6.534, 1.057, 5.884], [5.37, 5.598, 5.897], [7.702, 2.836, 12.473], [4.287, 4.976, 9.476], [7.229, 9.097, 10.999], [2.285, 1.727, 15.279], [9.181, 1.003, 5.525], [1.27, 0.757, 8.756], [5.841, 9.404, 10.259], [9.906, 0.979, 11.759], [0.269, 9.429, 5.66], [5.67, 9.144, 5.692], [7.313, 7.622, 11.672], [3.382, 7.424, 9.132], [2.613, 5.385, 7.5], [6.573, 5.227, 10.744], [7.86, 4.992, 8.061], [8.038, 2.604, 7.242], [4.954, 5.24, 10.928], [3.978, 0.631, 5.66], [2.709, 4.539, 6.116], [8.987, 6.21, 10.058], [2.558, 10.124, 10.854], [3.137, 3.019, 6.413], [5.168, 0.045, 7.957], [8.206, 8.943, 8.284], [1.454, 9.908, 9.647], [0.126, 0.5, 6.043], [1.202, 4.577, 5.524], [2.591, 0.856, 7.829], [0.999, 3.081, 12.289], [9.595, 8.329, 7.705], [6.825, 8.054, 5.966], [3.797, 0.426, 10.225], [2.78, 1.459, 6.328], [6.16, 1.546, 9.818], [8.992, 4.563, 5.722], [7.806, 6.158, 11.202], [10.44, 6.802, 5.731], [8.376, 4.686, 17.016], [10.389, 5.257, 6.204], [3.111, 7.287, 10.763], [3.793, 6.082, 8.341], [4.161, 5.69, 14.438], [9.449, 3.759, 9.939], [7.835, 4.106, 13.39], [3.939, 5.173, 5.228], [8.042, 10.459, 7.718], [7.034, 8.044, 7.595], [0.086, 0.824, 7.655], [4.993, 6.322, 7.297], [9.786, 8.22, 6.09], [7.77, 4.099, 6.712], [8.376, 9.051, 9.85], [9.235, 4.966, 8.931], [5.25, 0.284, 9.552], [6.305, 4.276, 6.053], [5.329, 0.082, 6.334], [3.749, 2.188, 15.71], [7.97, 1.132, 6.607], [10.423, 5.112, 7.839], [7.678, 10.333, 11.927], [3.716, 3.153, 17.006], [2.369, 7.176, 20.602], [6.069, 6.796, 24.453], [2.296, 9.048, 18.611], [4.87, 3.1, 20.848], [9.754, 3.106, 20.894], [5.232, 6.194, 17.046], [5.134, 6.907, 20.807], [8.831, 1.544, 22.691], [2.111, 8.541, 24.079], [4.698, 10.292, 22.98], [7.834, -0.608, 14.408], [9.945, 3.294, 22.98], [5.243, 5.029, 20.17], [6.11, 5.039, 22.497], [4.545, 0.734, 16.138], [2.738, 7.282, 16.443], [7.084, 4.724, 19.676], [8.511, 6.79, 24.505], [3.259, 10.292, 24.504], [3.582, 5.042, 22.692], [0.508, 5.738, 14.059], [0.818, 6.794, 24.451], [0.987, 3.834, 16.421], [6.069, 3.292, 24.455], [0.861, 8.54, 22.494], [3.259, 3.292, 24.507], [2.111, 5.042, 24.079], [8.51, 10.291, 24.504], [7.363, 8.541, 24.081], [9.161, 1.248, 19.11], [2.112, 1.54, 24.08], [10.311, 6.675, 20.876], [0.86, 5.042, 22.493], [10.042, 10.155, 20.832], [1.595, 5.418, 20.55], [10.191, 6.808, 16.74], [3.582, 1.543, 22.691], [8.833, 8.541, 22.69], [8.831, 5.043, 22.689], [10.22, 5.103, 15.642], [2.052, 2.917, 20.238], [4.67, -0.194, 20.893], [6.98, 2.533, 18.079], [8.51, 3.293, 24.507], [6.109, 1.534, 22.497], [0.656, 1.171, 16.235], [0.859, 1.533, 22.495], [8.682, 9.801, 18.846], [7.411, 10.055, 17.294], [7.362, 1.54, 24.081], [6.46, -0.101, 15.723], [5.993, 8.772, 20.266], [2.083, 3.645, 18.09], [3.508, 1.452, 20.522], [10.855, 1.56, 20.158], [4.696, 3.293, 22.984], [0.85, 8.374, 17.125], [3.259, 6.791, 24.505], [6.11, 8.54, 22.497], [10.017, 8.897, 13.042], [9.948, 10.293, 22.978], [7.362, 5.042, 24.082], [3.582, 8.542, 22.69], [0.819, 3.294, 24.449], [4.697, 6.794, 22.98], [6.069, 10.293, 24.453], [0.818, 10.292, 24.451], [1.976, 0.175, 20.548], [1.133, 8.707, 20.442], [10.323, 8.344, 18.889], [9.948, 6.792, 22.978], [3.564, 9.976, 17.613], [8.154, 1.981, 10.525], [1.9, 6.307, 10.991], [8.8, 3.924, 14.668], [0.675, 5.022, 18.868], [5.184, 8.522, 15.465], [4.92, 9.018, 18.26], [7.538, 2.25, 20.383], [10.216, 9.966, 16.933], [4.438, 2.973, 14.464], [7.194, -0.106, 20.14], [6.42, 4.66, 13.973], [0.374, 5.134, 11.953], [7.614, 7.99, 19.352], [1.131, 1.791, 18.158], [8.971, 6.091, 18.989], [4.36, 6.943, 15.806], [3.653, 0.946, 18.56], [2.224, 9.887, 16.318], [4.505, 6.716, 11.403], [3.363, 4.92, 19.313], [2.939, 8.716, 11.48], [6.889, 1.928, 15.444], [9.211, -0.153, 13.259], [7.849, 2.957, 16.631], [10.18, 0.802, 14.418]]}, "notes_on_the_results": {"known_limit": "Where our DFT code holds a lanthanide's 4f shell in the core, it uses pslibrary's PAW files with an added f projector. That projector was set by agreement with VASP, so a repeat in VASP isn't wholly independent. "}, "run_times": ["melt and quench of 2 cells with the learned potential PET-MAD, 64 runs (170 atoms): 2,472 to 7,018 s each on 4 vCPUs (AMD EPYC, Intel Xeon).", "r²SCAN relaxation in our DFT code, 126 runs (170 atoms): 130 to 1,284 s each on 16 vCPUs (AMD EPYC, Intel Xeon).", "HSE06 single point in our DFT code, 4 runs (170 atoms): 498 to 1,972 s each on 16 vCPUs (AMD EPYC, Intel Xeon)."]}